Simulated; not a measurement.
{"formula": "CaZr(SO4)3", "space_group": "R3c", "property": "point defect", "of": {"defect": "Cl on O's site", "site": ["O", "18b", 0.0283, 0.2073, 0.5582]}, "method": {"name": "r²SCAN supercell at one k-point, searched from several starting structures in PBEsol, corrected for its size, and set against HSE06's band edges", "program": "VASP 6.6.1, with our DFT code for the band edges and the permittivity, and pydefect 0.10.1 for the correction"}, "notes": ["Only the nearest neighbours are listed, so longer bonds may be left out.", "The remaining notes are on the crystal's structure and ground state.", "The gap in r²SCAN is typically 20 to 30% too narrow, by our tests."], "caution": "Some of these results are doubtful; see the notes after them.", "structure": {"cell": {"a": 8.993, "c": 23.618}, "sites": [["Ca", "6a", 0, 0, -0.0044], ["Zr", "6a", 0, 0, 0.2075], ["S", "18b", 0.0682, 0.3731, 0.2728], ["O", "18b", 0.0283, 0.2073, 0.5582], ["O", "18b", 0.0747, 0.2132, 0.2585], ["O", "18b", 0.0958, 0.4373, 0.6237], ["O", "18b", 0.1906, 0.4527, 0.3218]], "relaxed_in": "r²SCAN", "starting_structure": "a calculated one from the Materials Project"}, "values": {"stable_charges": null, "transition_levels": null, "formation_energy_with_fermi_level_at_valence_band_top_eV": null, "formation_energy_with_fermi_level_in_mid_gap_eV": null}, "ground_state": {"method": "r²SCAN", "program": "our DFT code", "energy_above_hull_meV_per_atom": 2, "magnetic_order": "none"}, "notes_on_the_results": {"notes": ["Charges from +1 to −1 were calculated, in a supercell of 102 atoms whose images lie 9.4 Å apart. There, at one mean-value k-point, away from Γ, VASP relaxed 13 defect structures with PBEsol, and then, with r²SCAN, the best at each charge that the defect held. A relaxation stops, often at its first step in the second functional, once it is predicted to gain under 4 meV more in the first or 8 meV in the second, and that gain is counted. One that runs out of steps may have up to 50 meV left. The size correction (after Kumagai and Oba) uses a static permittivity of 7.2 to 7.4 by axis. Of three sites it is on the one that is lowest at a charge of +1, by 0.16 and 0.29 eV in PBEsol. Its other charges were started only there, and on another site its levels may differ. Of the four sites that O has, only three were calculated.", "The band edges are HSE06's, by our DFT code, 5.9 eV apart. Aligned by the mean electrostatic potential, HSE06's valence-band top lies 0.84 eV below r²SCAN's, and its conduction-band bottom 0.36 eV above r²SCAN's, whose gap is 4.70 eV with the supercell's settings. Unless it is said below, a deep level stays put while those edges move, so its depth changes by that edge's shift.", "The defect's levels aren't settled, since at a charge of −1 a run didn't finish or didn't settle.", "The study goes on without counting those runs of the defect, so none of the numbers below is settled. As the Fermi level rises through the gap, the defect's charge goes from +1 to −1. (+1/−1) lies 3.17 eV above the valence-band top and 2.73 eV below the conduction-band bottom. It takes more than one electron at once (negative U), and there the charge 0 lies 0.46 eV higher. A missing state could only deepen the donor level.", "At a charge of +1, it has 1 S at 2.03 Å and 1 Ca at 2.97 Å, where O had 1 S at 1.44 Å and 1 Ca at 2.29 Å, and lies 0.8 Å off the site, and one O atom has moved 0.7 Å away from the defect's site. At a charge of −1, it has 2 Ca at 2.82 Å and 5 O at 3.13 to 3.40 Å, where O had 1 S at 1.44 Å, 1 Ca at 2.29 Å and 4 O at 2.41 to 2.93 Å (of which 1 S is now 3.59 Å away), and lies 1.3 Å off the site, and one S atom has moved 1.7 Å away from the defect's site.", "Formation energy, not settled: 1.77 eV with the Fermi level in mid-gap (−1.18 eV at the valence-band top and −0.74 eV at the conduction-band bottom), under the conditions of growth that favour the defect most, with chemical potentials, counted from the elements at 0 K, of −1.20 eV for Cl and −1.88 eV for O, in equilibrium with Cl₂ gas at 1000 K and 1 bar, elemental S, solid Zr(SO₄)₂ from the Materials Project and solid ZrO₂ from the Materials Project. Where the energy is below zero, the defect would form until it had moved the Fermi level. These energies put the crystal 2 meV per atom above its competing phases of other formulas, which is within the functional's error, so it is taken as level with them, which narrows the chemical potentials' range or fixes them.", "At a charge of 0 the defect can capture an electron from the conduction-band bottom, which frees 3.19 eV. Its luminescence isn't settled, since its levels aren't, so these numbers are only for information. The atoms then move, by 11.7 amu^½ Å in mass-weighted distance, and give 2.44 eV to phonons, so the emission peaks at 0.75 eV. Of that relaxation, 0.42 eV is the correction for the cell's size, mostly for the ions' polarisation beyond it. The motion and its forces are only those within the cell. By the forces that set off that motion, the phonons' mean energy is 52 meV, and so the Huang–Rhys factor is 47. That makes the band 0.84 eV wide at half its height in the cold, and 0.96 eV at 300 K. The two states' parabolas cross 0.06 eV up, which is the classical barrier to capture without light. Any error in HSE06's gap passes into these energies. This capture is at the level (0/−1), 2.71 eV above the valence-band top and 3.19 eV below the conduction-band bottom. That isn't among the levels above, since the state at a charge of 0 misses being stable by 0.46 eV where it comes nearest. In that state, with one unpaired electron and 67% of the atoms' spin on one Cl and one S, it has 1 S at 2.52 Å, 1 Ca at 2.87 Å and 2 O at 2.93 to 3.04 Å, where O had 1 S at 1.44 Å, 1 Ca at 2.29 Å and 2 O at 2.41 to 2.93 Å, and lies 1.3 Å off the site, and one O atom has moved 0.8 Å away from the defect's site.", "At a charge of −1 at least one starting structure didn't settle, or rearranged the whole cell, and is left out."], "on_the_method": {"known_error": "Twenty donors' levels were 0.15 eV from measured ones on average, but the seven deeper than 0.1 eV were 0.4 off and the worst 1.4; formation energies were 0.5 eV off for Schottky and Frenkel pairs, nearly all in halides, and a like calculation of neutral oxygen vacancies was 0.8 eV off."}}, "run_times": {"this_property": ["Our DFT code, r²SCAN single point (34 atoms, 16 k-points): 9 s on 4 vCPUs (AMD EPYC).", "Our DFT code, HSE06 single point (34 atoms, 16 k-points): 2.1 min on 16 vCPUs (Intel Xeon).", "Our DFT code, r²SCAN single point with band energies (34 atoms, 50 k-points, bands at 4 k-points): 22 s on 16 vCPUs (Intel Xeon).", "Our DFT code, r²SCAN DFPT Γ-point phonons, permittivity and Born charges with their ground state (34 atoms, 16 k-points, further k-points of its own for the field's response): 83 s on 16 vCPUs (AMD EPYC).", "pydefect, finite-size charge corrections, 13 runs: 2 to 4 s each on 4 vCPUs (AMD EPYC), summing to 31 s.", "Its runs, timed or not, include those on the perfect crystal, and any on an element, but not those behind its hull of competing phases."]}}